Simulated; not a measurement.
{"material": "amorphous SiO₂/largely crystalline HfO₂ with an oxide layer of 50% Mo and 50% P", "family": "dipole layers between amorphous silica and largely crystalline hafnia", "design": {"dopant": "Mo", "codopant": "P", "share": 50}, "added_cations_1e14_per_cm2": {"Mo": 3.63, "P": 3.63}, "method": "Learned potentials made this structure. NEP89 quenched the two films, and PET-MAD relaxed them, and then, with every mass set to 25 u, melted the middle of the stack at 5000 K, held it at 3200 K for 4.5 ps, cooled it to 1400 K in 9 ps and then to 100 K, and relaxed it. r²SCAN at 500 eV (PAW, Γ point, dipole correction) then relaxed it for up to 12 steps, towards 0.12 eV/Å. Atoms tagged 0 stayed where the potentials put them, and those tagged 2 moved as one body. The undoped stacks' and crystalline oxides' values were calculated beforehand in the DFT code, with the same PAW files. A threshold shift is the vacuum step of a blank, which is the same stack with a layer of HfO₂, less this stack's. In trials with P alone, no chain of bonds joined the silica to the hafnia in 3 of 16 cells. The shift of such a cell is that of two separate faces with the oxide between them, and not of a bonded gate stack.", "check_against_measurements": "This method missed its check: for six elements, differences between mean shifts were 0.32 V off, where 0.25 was allowed and predicting no change gives 0.44. That supports a large change's direction, and not its size. The other quantities are unchecked. No measured shift was compared for Mo. No measured shift was compared for P.", "limits": "There is no silicon channel, gate metal or fixed charge, and the layer was put at the interface by hand. The potentials have no explicit long-range electrostatics. PET-MAD's energies favour large dipoles more than r²SCAN's do, so it probably exaggerates differences between layers. The slab's free faces can set its gap. The melt's height is fixed by an assumed volume for each oxide, which the added thickness mostly repeats.", "note": "This is one small glass. Its step scatters from glass to glass by 0.6 to 1.2 V, depending on the layer, so only the mean of many is a prediction. A state's shares are as the DFT code divides it among the atoms, and another division would give other shares.", "zero_of_the_shifts": "The blank only adds HfO₂ to HfO₂, which should shift nothing, yet its vacuum step lies 0.26 ± 0.05 V from that of the stack with no layer, for an unknown cause. So the zero of these shifts is unsure by about that much, and those from the blank were mostly more negative than the measured ones.", "threshold_shift_of_all_cells_V": {"mean": -0.335, "standard_error": 0.084, "cells": 124, "mean_from_the_stack_with_no_layer": -0.061}, "r2SCAN": {"vacuum_step_hafnia_less_silica_eV": -0.569, "slab_gap_eV": 2.36, "highest_filled_state_shares": {"O": 0.96, "Si": 0.0, "Hf": 0.04, "Mo": 0.0, "P": 0.0}, "lowest_empty_state_shares": {"O": 0.39, "Si": 0.0, "Hf": 0.02, "Mo": 0.58, "P": 0.01}, "threshold_shift_V": -1.253, "largest_force_left_eV_per_angstrom": 0.612, "dopants": {"Mo": {"effective_coordination_number": 3.59, "oxygen_bond_angstrom": 1.763, "share_of_its_oxygens_on_Si": 0.0, "share_of_its_oxygens_on_Hf": 0.41}, "P": {"effective_coordination_number": 3.93, "oxygen_bond_angstrom": 1.539, "share_of_its_oxygens_on_Si": 0.25, "share_of_its_oxygens_on_Hf": 0.38}}, "Si_O_Si_bridges": 46, "oxygens_on_one_Si": 4, "O_O_bonds": 0}, "structure_from_the_learned_potentials": {"cell_angstrom": [10.5, 10.5, 31.0], "elements": "O O Si O O O O O O Si Si Si Si O O Si O Si O O O Si Si O O Si O O Si O O O O Si O Si Si O O Si O O O O O O O O Si O O O Si O O O O Si Si Si Si O Si Si O O O O O Si O O Hf O O Hf O Hf Hf O O O Hf Hf O O Hf O Hf O Hf O O O Hf O Hf O O O O O Hf O O O O O O O O O O O O O O O O Hf O O Hf Hf O O O Hf O O Hf Hf O O O Hf O O Hf Hf O Hf Hf Hf O O Mo O O O O P O Mo O O O O O O Mo O O P O P O O O O Mo P O O", "tags": "110010010100100011101110111010101001111001101001011001010110000100111010212121212121211122222212111112212222111211112111111211222211222212212122111111111111111111111111111111", "positions_angstrom": [[9.907, 2.033, 12.579], [4.383, 8.613, 10.087], [0.344, 5.976, 6.405], [9.718, 9.804, 5.594], [2.956, 4.533, 9.528], [4.152, 6.838, 8.092], [7.251, 0.693, 5.478], [9.085, 4.295, 11.651], [0.529, 8.757, 7.713], [6.95, 9.164, 11.252], [0.458, 9.596, 9.085], [3.5, 6.407, 6.665], [5.936, 6.319, 11.306], [6.832, 5.11, 6.955], [0.654, 3.058, 8.137], [5.507, 4.121, 6.824], [6.983, 10.179, 9.982], [9.594, 8.414, 11.448], [8.319, 5.453, 9.436], [6.113, 8.684, 8.098], [1.263, 2.323, 10.692], [4.589, 4.268, 9.644], [9.472, 5.434, 10.603], [4.323, 5.068, 6.208], [0.408, 8.615, 12.339], [1.665, 9.462, 11.802], [6.498, 5.06, 12.162], [5.189, 3.599, 8.332], [0.287, 2.081, 9.411], [5.562, 2.706, 5.952], [6.873, 7.557, 10.843], [8.28, 10.356, 7.682], [7.222, 2.552, 12.074], [6.818, 10.139, 8.365], [4.544, 0.043, 5.562], [1.0, 1.892, 12.254], [3.062, 3.94, 13.137], [5.636, 9.468, 12.154], [9.697, 9.032, 9.936], [5.759, 1.071, 6.115], [3.595, 9.379, 7.712], [4.744, 6.987, 12.177], [4.989, 3.222, 10.807], [9.48, 6.137, 7.335], [2.002, 2.738, 13.208], [8.721, 3.647, 7.686], [3.735, 7.748, 5.703], [1.677, 9.5, 10.183], [0.486, 8.895, 6.078], [9.26, 2.197, 10.076], [9.438, 6.821, 11.36], [1.92, 6.02, 6.883], [4.563, 8.34, 8.516], [0.038, 2.37, 18.223], [1.916, 9.595, 5.634], [5.345, 5.649, 9.963], [0.292, 7.362, 5.509], [4.387, 8.502, 11.704], [5.901, 3.543, 12.115], [8.717, 0.44, 6.21], [3.476, 9.358, 6.084], [0.119, 4.393, 5.927], [10.071, 3.192, 6.921], [8.806, 2.713, 11.592], [9.642, 1.796, 6.208], [0.574, 0.648, 8.709], [3.044, 8.936, 12.42], [1.484, 0.405, 12.473], [4.647, 3.522, 13.232], [8.234, 5.179, 7.822], [8.333, 9.214, 12.088], [5.866, 0.78, 7.711], [6.665, 5.845, 23.995], [6.669, 3.06, 21.776], [4.916, 6.958, 23.704], [6.694, 6.866, 20.11], [6.664, 4.472, 25.467], [6.652, 1.602, 20.312], [1.418, 3.181, 25.095], [8.26, 2.807, 19.878], [3.167, 4.472, 25.466], [5.063, 8.157, 19.614], [8.416, 8.431, 25.091], [3.274, 1.672, 20.276], [1.419, 9.686, 23.508], [6.639, 8.281, 21.625], [8.432, 4.184, 21.39], [3.17, 3.002, 21.805], [3.165, 5.845, 23.993], [3.166, 9.722, 25.467], [10.166, 0.598, 23.991], [10.166, 4.474, 25.468], [3.166, 2.031, 25.522], [6.666, 7.281, 25.52], [1.366, 9.686, 21.347], [1.418, 4.436, 23.511], [9.94, 6.79, 19.936], [10.161, 5.619, 21.805], [6.662, 0.301, 21.884], [1.385, 0.776, 20.093], [4.118, 4.773, 17.422], [8.414, 4.436, 23.512], [8.416, 3.181, 25.095], [10.306, 8.346, 21.254], [10.166, 2.033, 25.519], [3.165, 7.281, 25.518], [4.916, 1.71, 23.705], [10.166, 7.284, 25.519], [2.158, 0.558, 16.098], [3.225, 5.538, 21.828], [3.127, 8.457, 20.964], [8.414, 9.686, 23.507], [6.814, 1.158, 17.997], [10.109, 0.321, 21.858], [3.178, 0.282, 21.901], [1.713, 3.551, 16.433], [8.416, 6.961, 23.704], [2.274, 3.459, 19.572], [8.281, 8.062, 19.776], [2.206, 4.8, 18.147], [6.592, 5.621, 21.803], [8.332, 5.546, 19.902], [9.962, 1.616, 20.05], [6.666, 0.595, 23.994], [8.777, 7.031, 15.274], [9.95, 6.874, 17.884], [10.165, 9.724, 25.461], [1.417, 8.431, 25.091], [4.916, 9.683, 23.51], [1.418, 1.713, 23.704], [8.438, 9.399, 21.365], [1.551, 4.42, 21.362], [4.917, 4.434, 23.509], [6.667, 2.031, 25.521], [6.667, 9.722, 25.466], [4.916, 8.429, 25.093], [4.994, 2.756, 19.929], [8.416, 1.712, 23.703], [3.166, 0.596, 23.995], [4.883, 4.177, 21.453], [1.416, 6.961, 23.702], [4.96, 9.432, 21.433], [10.165, 5.846, 23.995], [4.917, 3.18, 25.093], [10.328, 3.126, 21.32], [4.618, 1.03, 16.182], [6.088, 2.125, 16.798], [8.696, 4.688, 16.728], [6.256, 6.348, 17.814], [1.42, 5.918, 16.422], [0.128, 4.809, 14.746], [5.471, 5.1, 18.072], [2.545, 4.865, 11.895], [9.65, 6.013, 16.298], [2.246, 6.865, 10.399], [1.129, 5.641, 19.653], [9.992, 1.722, 15.466], [1.587, 8.838, 19.232], [3.198, 1.481, 18.144], [2.714, 4.821, 14.491], [0.399, 1.273, 16.808], [6.276, 3.816, 17.609], [4.885, 0.286, 19.986], [1.473, 4.705, 15.423], [8.377, 0.307, 19.965], [2.065, 5.424, 10.492], [10.236, 10.333, 17.401], [5.262, 5.218, 19.622], [7.086, 2.124, 15.47], [3.072, 6.787, 18.37], [3.278, 8.36, 18.991], [3.379, 0.521, 17.01], [0.56, 5.034, 10.19], [3.674, 9.566, 17.498]]}, "structure_after_r2SCAN": {"cell_angstrom": [10.5, 10.5, 31.0], "elements": "O O Si O O O O O O Si Si Si Si O O Si O Si O O O Si Si O O Si O O Si O O O O Si O Si Si O O Si O O O O O O O O Si O O O Si O O O O Si Si Si Si O Si Si O O O O O Si O O Hf O O Hf O Hf Hf O O O Hf Hf O O Hf O Hf O Hf O O O Hf O Hf O O O O O Hf O O O O O O O O O O O O O O O O Hf O O Hf Hf O O O Hf O O Hf Hf O O O Hf O O Hf Hf O Hf Hf Hf O O Mo O O O O P O Mo O O O O O O Mo O O P O P O O O O Mo P O O", "tags": "110010010100100011101110111010101001111001101001011001010110000100111010212121212121211122222212111112212222111211112111111211222211222212212122111111111111111111111111111111", "positions_angstrom": [[9.947, 2.03, 12.581], [4.39, 8.61, 10.084], [0.344, 5.976, 6.405], [9.718, 9.804, 5.594], [2.978, 4.52, 9.575], [4.152, 6.838, 8.092], [7.251, 0.693, 5.478], [9.12, 4.295, 11.662], [0.529, 8.757, 7.713], [6.962, 9.155, 11.246], [0.458, 9.596, 9.085], [3.5, 6.407, 6.665], [5.962, 6.309, 11.303], [6.832, 5.11, 6.955], [0.654, 3.058, 8.137], [5.507, 4.121, 6.824], [6.99, 10.178, 9.979], [9.606, 8.415, 11.452], [8.356, 5.442, 9.439], [6.113, 8.684, 8.098], [1.289, 2.326, 10.694], [4.611, 4.259, 9.657], [9.503, 5.434, 10.615], [4.323, 5.068, 6.208], [0.419, 8.642, 12.331], [1.684, 9.473, 11.797], [6.529, 5.048, 12.148], [5.189, 3.599, 8.332], [0.308, 2.083, 9.419], [5.562, 2.706, 5.952], [6.894, 7.549, 10.834], [8.28, 10.356, 7.682], [7.267, 2.54, 12.08], [6.818, 10.139, 8.365], [4.544, 0.043, 5.562], [1.043, 1.909, 12.268], [3.122, 3.944, 13.17], [5.65, 9.452, 12.144], [9.704, 9.021, 9.933], [5.759, 1.071, 6.115], [3.595, 9.379, 7.712], [4.768, 6.976, 12.17], [5.048, 3.206, 10.792], [9.48, 6.137, 7.335], [2.035, 2.772, 13.216], [8.721, 3.647, 7.686], [3.735, 7.748, 5.703], [1.681, 9.5, 10.176], [0.486, 8.895, 6.078], [9.284, 2.201, 10.08], [9.458, 6.82, 11.38], [1.92, 6.02, 6.883], [4.563, 8.34, 8.516], [0.397, 2.271, 18.253], [1.916, 9.595, 5.634], [5.367, 5.643, 9.961], [0.292, 7.362, 5.509], [4.402, 8.488, 11.7], [5.945, 3.523, 12.111], [8.717, 0.44, 6.21], [3.476, 9.358, 6.084], [0.119, 4.393, 5.927], [10.071, 3.192, 6.921], [8.846, 2.712, 11.601], [9.642, 1.796, 6.208], [0.574, 0.648, 8.709], [3.057, 8.925, 12.406], [1.538, 0.421, 12.465], [4.696, 3.486, 13.207], [8.234, 5.179, 7.822], [8.342, 9.212, 12.083], [5.866, 0.78, 7.711], [7.302, 6.362, 24.193], [7.326, 3.578, 21.98], [5.553, 7.476, 23.902], [7.314, 7.384, 20.3], [7.301, 4.989, 25.665], [7.284, 2.126, 20.516], [2.055, 3.699, 25.293], [8.913, 3.307, 20.075], [3.804, 4.99, 25.664], [5.671, 8.682, 19.834], [9.054, 8.949, 25.289], [3.899, 2.228, 20.437], [2.056, 10.204, 23.706], [7.276, 8.804, 21.807], [9.078, 4.695, 21.586], [3.772, 3.538, 21.957], [3.802, 6.362, 24.19], [3.803, 10.239, 25.665], [10.803, 1.116, 24.189], [10.803, 4.992, 25.666], [3.804, 2.549, 25.719], [7.304, 7.799, 25.718], [2.018, 10.213, 21.53], [2.055, 4.953, 23.709], [10.566, 7.287, 20.133], [10.776, 6.152, 21.991], [7.295, 0.818, 22.082], [2.043, 1.301, 20.247], [4.714, 5.3, 17.623], [9.052, 4.954, 23.71], [9.054, 3.698, 25.292], [10.945, 8.878, 21.428], [10.803, 2.551, 25.717], [3.802, 7.798, 25.715], [5.553, 2.227, 23.902], [10.803, 7.802, 25.717], [2.794, 1.101, 16.387], [3.872, 6.064, 22.037], [3.744, 8.986, 21.164], [9.052, 10.203, 23.705], [7.354, 1.677, 18.224], [10.751, 0.853, 22.037], [3.808, 0.825, 22.088], [2.119, 4.06, 16.809], [9.053, 7.478, 23.901], [2.847, 4.003, 19.692], [8.923, 8.558, 19.958], [2.789, 5.432, 18.318], [7.218, 6.144, 21.997], [8.953, 6.045, 20.096], [10.586, 2.095, 20.26], [7.303, 1.113, 24.192], [9.854, 8.018, 15.366], [10.623, 7.117, 18.055], [10.802, 10.242, 25.658], [2.054, 8.949, 25.289], [5.553, 10.2, 23.708], [2.055, 2.23, 23.902], [9.072, 9.898, 21.562], [2.194, 4.956, 21.542], [5.554, 4.951, 23.707], [7.304, 2.549, 25.718], [7.304, 10.24, 25.664], [5.554, 8.946, 25.291], [5.636, 3.294, 20.171], [9.053, 2.23, 23.901], [3.803, 1.113, 24.193], [5.526, 4.706, 21.667], [2.053, 7.479, 23.9], [5.586, 9.962, 21.631], [10.802, 6.364, 24.193], [5.554, 3.698, 25.291], [10.985, 3.671, 21.466], [5.268, 1.488, 16.223], [6.602, 2.669, 17.062], [8.724, 5.811, 16.418], [6.82, 6.894, 18.057], [2.188, 6.422, 16.402], [0.523, 5.205, 15.118], [6.048, 5.637, 18.304], [2.581, 4.893, 11.945], [10.179, 6.663, 16.318], [2.284, 6.867, 10.418], [1.836, 6.255, 19.908], [10.643, 2.091, 15.401], [2.21, 9.39, 19.424], [4.161, 2.149, 18.259], [2.971, 4.826, 14.544], [0.862, 1.376, 16.75], [6.867, 4.351, 17.899], [5.511, 0.813, 20.194], [1.934, 5.089, 15.672], [9.003, 0.796, 20.16], [2.101, 5.427, 10.535], [10.726, 10.319, 16.881], [5.818, 5.763, 19.848], [7.65, 2.738, 15.774], [3.698, 7.388, 18.474], [3.91, 8.926, 19.183], [4.093, 1.096, 17.184], [0.596, 5.037, 10.224], [4.33, 10.159, 17.729]]}, "run_times": ["melt and quench of 2 cells with the learned potential PET-MAD, 64 runs (174 atoms): 2,265 to 5,448 s each on 4 vCPUs (AMD EPYC, Intel Xeon).", "r²SCAN relaxation, 127 runs (174 atoms): 117 to 1,138 s each on 16 vCPUs (AMD EPYC, Intel Xeon).", "HSE06 single point, 4 runs (174 atoms): 547 to 857 s each on 16 vCPUs (AMD EPYC)."]}